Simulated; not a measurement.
{"formula": "Cr3CP", "space_group": "Cmcm", "property": "magnetic ground state among collinear orders", "method": {"name": "r²SCAN", "program": "dft", "known_error": "On metals of V to Ni other than oxides and halides in our tests, it told rightly whether a magnet has a net moment or is an antiferromagnet in 82 of 96, made strong magnets' net moments 14% too large on average, and gave moments to 13 of 22 that have no magnetic order."}, "notes": ["The moments are spins alone, and a site's is that within a sphere whose radius is about 0.4 of its atom's shortest bond.", "A label such as Cr1 counts that element's sites, in the structure's order.", "r²SCAN puts the magnetic metals Cr, Fe and Co too low in energy beside many of their compounds, so one that has been made can seem unstable, most of all where that element is among its competing phases.", "r²SCAN can give a metal moments that are too large, or that the real one lacks, and can choose the wrong order."], "caution": "Some of these results are doubtful; see the notes after them.", "values": {"magnetic_order": "antiferromagnetic", "kind_of_order_is_decided_in_this_method": true, "net_moment_μB_per_formula_unit": 0.0, "site_moments_μB": {"Cr1": [1.46, -1.46], "Cr2": [2.25, -2.25, 1.91, -1.91], "C": [0.12, -0.12]}, "list_of_orders": [{"order": "the ground state's order (spins opposed in all of the Cr2–Cr2 pairs at 2.76 Å, half of the Cr1–Cr2 pairs at 2.83 Å, half at 2.84 Å and 1/3 of the Cr2–Cr2 pairs at 2.94 Å)", "energy_meV_per_magnetic_atom": -120}, {"order": "spins opposed in all of the Cr2–Cr2 pairs at 2.76 Å, half of the Cr1–Cr2 pairs at 2.83 Å, half at 2.84 Å and 2/3 of the Cr2–Cr2 pairs at 2.94 Å", "energy_meV_per_magnetic_atom": -96}, {"order": "spins opposed in all of the Cr2–Cr2 pairs at 2.76 Å, half of the Cr1–Cr2 pairs at 2.83 Å, half at 2.84 Å and all of the Cr2–Cr2 pairs at 2.94 Å", "energy_meV_per_magnetic_atom": -44}, {"order": "parallel spins", "energy_meV_per_magnetic_atom": 0}]}, "structure": {"cell": {"a": 2.996, "b": 10.326, "c": 7.293}, "sites": [["Cr", "4c", 0, 0.0546, 0.25], ["Cr", "8f", 0, 0.3648, 0.0608], ["C", "4a", 0, 0, 0], ["P", "4c", 0, 0.7335, 0.25]], "relaxed_in": "r²SCAN", "starting_structure": "a calculated one from the Materials Project"}, "ground_state": {"method": "r²SCAN", "program": "dft", "energy_above_hull_meV_per_atom": 9}, "notes_on_the_results": {"notes": ["By their coarse meshes of k-points, the list's energies can be several meV off.", "Spins are opposed in all of the Cr2–Cr2 pairs at 2.76 Å and in half of the Cr1–Cr2 pairs at 2.83 Å.", "This is the lowest state found from 39 collinear starts. The list's distances and energies, per Cr, are from rougher runs with fewer k-points, on one structure close to the final one. With the two compared states relaxed and with the full k-points, this state lies 85 meV per Cr below parallel spins. The list leaves out further states, from −43 up.", "In its magnetic order, a distortion strains the crystal by up to 0.8% and shifts atoms by up to 0.04 Å, which is averaged out in the structure that is given."]}}